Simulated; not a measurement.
{"series": "CuI*, on the clean faces of conductors", "what_changes": "the face", "about": "These values are gathered from the members' own records, and the series may have further members that aren't given here. A pair of members is compared in the methods that have both. The methods disagree on it if two put it in opposite orders, each by more than any stated margin, and it's otherwise too close to tell if one is within that margin. Signs are counted likewise. A percentage is null where the mean size is within the margin. Agreement between methods doesn't show that they're right.", "quantities": [{"quantity": "the energy of CuI(g) → CuI*, in eV", "methods_and_checks": ["Plane-wave PAW DFT. rev-vdW-DF2 made the structures and vibrations, from starts that learned potentials proposed, and r²SCAN+rVV10, optB88-vdW and RPBE are single points on those structures. optB88-vdW is close kin to rev-vdW-DF2, so their agreement shows little, and RPBE has no dispersion, so it binds large fragments too weakly. A star marks what is adsorbed. Each fragment is alone in its cell on a clean face, where a film that grows is crowded and rough. Energies are electronic, with no zero-point energy unless they say so. Against 9 binding energies of H, O and small molecules on Ru, Rh and Ir, derived from measurements, the mean absolute error was 0.33 eV (29% of the mean size) in rev-vdW-DF2, 0.49 (43%) in r²SCAN+rVV10, 0.33 (29%) in optB88-vdW and 0.29 (25%) in RPBE. In rev-vdW-DF2, all of them were too strong. RPBE's error is mostly that of NH₃ and two alkanes, which it binds too weakly or not at all. In rev-vdW-DF2, 7 differences between them of over 0.2 eV (0.61 on average) were 25% off, and 100% had the right sign. So rev-vdW-DF2 missed our pass mark (0.2 eV and 25%, with differences under 50% off and 85% right in sign). Trends between faces are barely tested. No measured case had a halogen, a precursor or a large ligand, or was on Mo or a compound. In all 26 whole reactions that were checked against tabulated enthalpies (of metal halides, carbonyls and RuO₄), all four methods put the way from the gaseous precursor to the film too far uphill, by a mean 1.6 to 1.9 eV a molecule (47% to 57% of the mean size). Their spread doesn't show this error, and how it's shared among the steps is unknown."], "members": [{"member": "Cu(111)", "rev-vdW-DF2": -2.61, "r²SCAN+rVV10": -3.13, "optB88-vdW": -2.61, "RPBE": -1.72}, {"member": "η₂-CuAl(001)", "rev-vdW-DF2": -3.3, "r²SCAN+rVV10": -3.64, "optB88-vdW": -3.33, "RPBE": -2.58}, {"member": "θ-CuAl₂(001)", "rev-vdW-DF2": -3.19, "r²SCAN+rVV10": -3.51, "optB88-vdW": -3.18, "RPBE": -2.55}, {"member": "θ-CuAl₂(101)", "rev-vdW-DF2": -3.29, "r²SCAN+rVV10": -3.84, "optB88-vdW": -3.23, "RPBE": -2.54}], "agreement": {"margin": 0.05, "all methods but RPBE": {"on_each_member's_sign": {"agree": 4, "disagree": 0}, "on_each_pair's_order": {"agree": 4, "disagree": 1, "too_close_to_tell": 1}}, "all methods": {"on_each_member's_sign": {"agree": 4, "disagree": 0}, "on_each_pair's_order": {"agree": 3, "disagree": 1, "too_close_to_tell": 2}}, "r²SCAN+rVV10 against rev-vdW-DF2": {"on_each_member's_sign": {"agree": 4, "disagree": 0}, "on_each_pair's_order": {"agree": 5, "disagree": 0, "too_close_to_tell": 1}, "mean_difference": -0.432, "mean_absolute_difference_as_percent_of_the_mean_size": 14.0, "mean_absolute_difference_in_changes_between_members_as_percent_of_their_mean_size": 40.1}, "optB88-vdW against rev-vdW-DF2": {"on_each_member's_sign": {"agree": 4, "disagree": 0}, "on_each_pair's_order": {"agree": 4, "disagree": 0, "too_close_to_tell": 2}, "mean_difference": 0.01, "mean_absolute_difference_as_percent_of_the_mean_size": 0.8, "mean_absolute_difference_in_changes_between_members_as_percent_of_their_mean_size": 12.9}, "RPBE against rev-vdW-DF2": {"on_each_member's_sign": {"agree": 4, "disagree": 0}, "on_each_pair's_order": {"agree": 3, "disagree": 0, "too_close_to_tell": 3}, "mean_difference": 0.75, "mean_absolute_difference_as_percent_of_the_mean_size": 24.2, "mean_absolute_difference_in_changes_between_members_as_percent_of_their_mean_size": 35.9}}}]}